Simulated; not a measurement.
{"formula": "Ti7Al6", "space_group": "R-3m", "property": "Bader charges", "method": {"name": "r²SCAN, with Bader's analysis of the density", "program": "our DFT code", "known_error": "In our tests on over 100 crystals, our DFT code's and VASP's mean charges of an element differed by 0.01 e in the median, and by about 0.3 e at most, in perchlorates, where our DFT code's match a calculation with all the electrons."}, "notes": ["Sites are numbered by element in the order of the structure's list, and are given only where an element's atoms differ by 0.05 e or more.", "A Bader charge is not an oxidation state: in a salt it's usually smaller, and in an alloy it also counts how the atoms share the space.", "Our own script averages the atoms' charges, and gives any maximum of the density on a bond between two like atoms of a non-metal or metalloid to those atoms.", "Electrons between the atoms, as in an electride, count as an atom's unless the density has a maximum there.", "The remaining notes are on the crystal's structure and ground state.", "r²SCAN can give a metal moments that are too large, or that the real one lacks, and can choose the wrong order."], "values": {"mean_charges_e": {"Ti": 0.72, "Al": -0.84}, "charges_of_unlike_sites_e": {"Ti1": 0.46, "Ti2": 0.91, "Ti3": 0.91, "Ti4": 0.48}, "mean_basin_volumes_Å3": {"Ti": 14.2, "Al": 19.1}}, "structure": {"cell": {"a": 5.187, "c": 27.519}, "sites": [["Ti", "3a", 0, 0, 0], ["Ti", "6c", 0, 0, 0.1683], ["Ti", "6c", 0, 0, 0.3493], ["Ti", "6c", 0, 0, 0.4576], ["Al", "18h", 0.1652, 0.8348, 0.7457]], "relaxed_in": "r²SCAN", "starting_structure": "a calculated one from the Open Quantum Materials Database"}, "ground_state": {"method": "r²SCAN", "program": "our DFT code", "energy_above_hull_meV_per_atom": 71, "magnetic_order": "ferrimagnetic"}, "run_times": {"this_property": ["Our DFT code, r²SCAN single point with Bader charges (13 atoms, 500 k-points, spin-polarised): 38 s on 16 vCPUs (Intel Xeon)."]}}